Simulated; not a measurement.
{"property": "capture of carriers at a defect's level", "host": "β-Si₃N₄", "formula": "Si3N4", "space_group": "P6_3/m", "defect": "a vacancy of N next to a vacancy of Si", "symbol": "v_N–v_Si", "level": "(+1/0)", "lies_on": "site 1 of N's 2 kinds (3 Si at a mean 1.73 Å in the crystal)", "series": ["Capture at the levels of v_N–v_Si in β-Si₃N₄", "Capture at the (+1/0) level of v_N in β-Si₃N₄, alone and with a neighbouring defect", "Capture at the (+1/0) level of v_Si in β-Si₃N₄, alone and with a neighbouring defect"], "method": "Every value is calculated by DFT, and not measured, in our plane-wave PAW DFT code. Each is under its method's name: the screened hybrid HSE06; DD-r²SCAN, which is r²SCAN with a share of 1/ε∞ = 0.248 of unscreened exact exchange; the middle-range hybrid HISS; or plain r²SCAN, whose gap is too narrow. The cell has 168 sites, on r²SCAN's lattice, with one mean-value k-point and smooth cutoffs centred on 480 eV (HSE06 and HISS) and 510 eV (DD-r²SCAN and r²SCAN). Each charge's start came from a search of many sites, shapes and spins in r²SCAN and HSE06, on an earlier build. HSE06 relaxed those starts. To find two states that a downhill path joins, one charge's structure is then given the other charge and relaxed. Each method relaxed both states at those spins, and followed each along the line through the minima, with closed shells kept unpolarised. Lower electronic states were searched for at both minima's structures, and not at the other points. The points take a looser SCF tolerance than the default, which moved a test's energy by under 0.2 meV. Where the carrier leaves its orbital on the defect, the difference of the two curves is extended as a straight line. Levels have Kumagai and Oba's correction (Phys. Rev. B 89, 195205), and count from that method's own band edges. The ions beyond the cell are added, as a second vibration that a point charge displaces, to the relaxation energies, Huang–Rhys factors, light, barriers and cross-sections. Cross-sections follow Alkauskas, Yan and Van de Walle (Phys. Rev. B 90, 075202), on each method's anharmonic curves. All take HSE06's electron–phonon coupling with the bands within 26 meV of the edge, uncorrected for the cell's charge, and a point charge's Sommerfeld factor at HSE06's harmonic mean mass. That analysis is by our own code. There is no spin–orbit coupling, dispersion term, vibrational entropy or narrowing of the gap by vibrations.", "lab_check": {"result": "This kind missed most of the marks that were set before it was compared with measurements. Only its levels passed. The figures are HSE06's, mostly for Si, Ge and GaN, and no gate oxide or silicon nitride was checked.", "levels": "Passed in HSE06 and DD-r²SCAN, and missed in the other two. 55 of 57 were found, and missed by 0.13 eV on average (10% of the gap), and by up to 0.67. DD-r²SCAN's missed by 0.13, HISS's by 0.18 and r²SCAN's by 0.28. Differences within a host missed by 0.14 eV, which is 90% of their mean size, though those over 0.2 eV had the right sign in 93% of pairs. The only three in oxides (Ga₂O₃ and ZnO) were all about 0.4 eV too shallow (34 to 71% of their depth). HSE06's gaps of GaN and AlN are 8% too narrow, and the other hybrids' 5 to 16% too wide. Oxides' gaps may be further off.", "relaxation_energies": "Missed. 20 were too large by 0.17 eV on average (53% of the measured mean), as an offset and not a factor, and the other hybrids' were larger still. In GaN about 0.07 eV of that comes from how the measured ones are defined. Changes within a host were good to 28%, and those over 0.1 eV had the right sign in 96% of pairs. Ten phonon energies were 37% too low, largely as they leave out the ions beyond the cell.", "light": "Missed. All 16 energies were too low, by 0.45 eV on average (17%; DD-r²SCAN's missed by 12% and HISS's by 11%) and by up to 1.3 in ZnO, though changes over 0.2 eV within a host all had the right sign. Ten widths in GaN were within 11% on average, but their order was unreliable.", "cross_sections": "Missed badly. 30 of 44 got a value. The 16 that release under three times their relaxation energy were off by a median factor of 10, and by up to 10⁵. The other 14 were off by a median factor of about 6,000, and by up to 10¹⁰ or more, nearly all too low, as were all 7 at attractive centres.", "barriers": "Missed. The cross-sections' own had a value for only 11, which missed by 0.02 eV on average, or as much as their size. Of the 16 classical barriers on the curves, 8 were under 0.1 eV, and the rest were 0.12 to 2.3 eV. So a high barrier or a small cross-section here doesn't show that the real capture is slow."}, "known_error": "A random sample, of 69 levels of 25 defects, was repeated in HSE06 in a cell about twice as large, at one k-point. In gaps over 2 eV the levels moved by 0.3% of the gap on average, the relaxation energies by 1.5% of their mean and the barriers by 5% of theirs. In narrower gaps those were 1.3%, 7% and 27%, the last mostly in a few cases. Cross-sections typically moved under twofold, but at worst by over 10⁵ (in Ge). By the later, fuller set of those repeats, about one in nine distances between the minima, and one in seven Huang–Rhys factors, moved by 10% or more. Searching 26 crossings in all coordinates changed their barriers by about 20% of their mean, and lowered 5 by over 0.1 eV. In a small cell, VASP's HSE06 repeated 172 sums of the two relaxation energies to 0.3% of their mean in the wider gaps, and to 0.5% in the narrower. In one more it ended in another electronic state, and was 55% higher. A barrier that rests on an extended curve is rough. Searching 61 defects again, with three times the random moves, found a lower state at 7 of their 183 stable charges (4%).", "definitions": "Q is the mass-weighted distance along the straight line from the higher charge's minimum (x = 0) to the lower's (x = 1). A charge's relaxation energy is its energy at the other's structure above its own minimum. Its phonon energy is from the cell's curvature along Q about that minimum, and its Huang–Rhys factor counts the phonons in its relaxation. A barrier on the curves is the least classical energy at which the two states meet, with the carrier at its band's edge. Tunnelling or a crossing off the line can make a real activation energy far lower, and a repulsive centre's field adds to it. Marcus's is (released − λ)²/4λ, for the mean relaxation energy λ, where the two are within twofold. A capture is inverted if it releases more than the final charge's relaxation energy. Light's energies are vertical ones, between the level and that band's edge. They're given where they lie in the gap and both charges keep the carrier on the defect, and don't show that it glows. A width is at half height, for a Gaussian. It takes one vibration along the line for all those in the cell, and so is narrower than they would give wherever soft and stiff ones both take part. A cross-section is for direct capture by many phonons alone, into one final structure, and is the coefficient over √(3kT/m), with the density-of-states mass. It leaves out capture through excited or hydrogen-like states, other vibrations, Auger capture and light, so a real one can be far larger. The carrier is taken to be in its band, though many oxides trap holes by themselves. A host's atom between the sites, with an empty site beside it, has sometimes just swung aside by about 1 Å, with its bonds whole. A small v is a vacancy.", "notes_with_values_in_HSE06_unless_they_name_another_method": ["Some of these results are doubtful; see the notes after them."], "band_gap_eV": {"HSE06": 5.77, "DD-r²SCAN": 6.95, "HISS": 6.62, "r²SCAN": 4.99}, "level_above_valence_band_eV": {"HSE06": 0.98, "DD-r²SCAN": 1.61, "HISS": 1.52, "r²SCAN": 0.42}, "distance_between_the_minima_u½Å": {"HSE06": 1.45, "DD-r²SCAN": 1.42, "HISS": 1.41, "r²SCAN": 1.36}, "longest_move_of_an_atom_Å": {"HSE06": 0.25, "DD-r²SCAN": 0.24, "HISS": 0.23, "r²SCAN": 0.25}, "part_of_each_relaxation_energy_from_ions_beyond_the_cell_eV": 0.21, "states": [{"charge": 1, "net_spin_μB": 2, "structure_in_HSE06": "A 4-fold site of Si is empty. A 3-fold site of N is empty. The two empty sites are 1.73 Å apart.", "relaxation_energy_eV": {"HSE06": 0.73, "DD-r²SCAN": 0.88, "HISS": 0.98, "r²SCAN": 0.55}, "phonon_energy_meV": {"HSE06": 52, "DD-r²SCAN": 58, "HISS": 60, "r²SCAN": 46}, "Huang_Rhys_factor": {"HSE06": 11.0, "DD-r²SCAN": 13.0, "HISS": 14.0, "r²SCAN": 9.0}}, {"charge": 0, "net_spin_μB": 1, "structure_in_HSE06": "A 4-fold site of Si is empty. A 3-fold site of N is empty. The two empty sites are 1.73 Å apart.", "relaxation_energy_eV": {"HSE06": 0.84, "DD-r²SCAN": 0.98, "HISS": 1.04, "r²SCAN": 0.68}, "phonon_energy_meV": {"HSE06": 52, "DD-r²SCAN": 57, "HISS": 60, "r²SCAN": 48}, "Huang_Rhys_factor": {"HSE06": 14.0, "DD-r²SCAN": 15.0, "HISS": 16.0, "r²SCAN": 12.0}}], "electron_capture": {"reaction": "v_N–v_Si(+1) + e⁻ → v_N–v_Si(0)", "centre": "attractive", "energy_released_eV": {"HSE06": 4.79, "DD-r²SCAN": 5.34, "HISS": 5.1, "r²SCAN": 4.57}, "barrier_rests_on_an_extended_curve_in": "HSE06, DD-r²SCAN, HISS and r²SCAN", "barrier_on_the_curves_eV": {"HSE06": "over 2.5", "DD-r²SCAN": "over 2.5", "HISS": "over 2.5", "r²SCAN": "over 2.5"}, "Marcus's_barrier_eV": {"HSE06": "over 2.5", "DD-r²SCAN": "over 2.5", "HISS": "over 2.5", "r²SCAN": "over 2.5"}, "emitted_light_eV": {"HSE06": 3.94, "DD-r²SCAN": 4.36, "HISS": 4.06, "r²SCAN": 3.88}, "its_width_at_0_K_eV": {"HSE06": 0.53, "DD-r²SCAN": 0.6, "HISS": 0.64, "r²SCAN": 0.5}, "absorbed_light_that_frees_the_carrier_eV": {"HSE06": 5.51, "DD-r²SCAN": 6.23, "HISS": 6.08}, "doubts_on_the_cross_section": "In HSE06 the capture releases over three times its relaxation energy, where one vibration gives far too little, and other routes usually take over. An attractive centre often captures much faster through its hydrogen-like states.", "direct_multiphonon_cross_section_at_300_K_cm²": {"HSE06": "under 1e-24", "DD-r²SCAN": "under 1e-24", "HISS": "under 1e-24", "r²SCAN": "under 1e-24"}, "in_HSE06": {"coupling_eV_per_u½Å": 0.016, "coupling_taken_at": "v_N–v_Si(0)", "Sommerfeld_factor_at_300_K": 14.0}}, "hole_capture": {"reaction": "v_N–v_Si(0) + h⁺ → v_N–v_Si(+1)", "centre": "neutral", "energy_released_eV": {"HSE06": 0.98, "DD-r²SCAN": 1.61, "HISS": 1.52, "r²SCAN": 0.42}, "barrier_rests_on_an_extended_curve_in": "HSE06, DD-r²SCAN and HISS", "barrier_on_the_curves_eV": {"HSE06": 0.04, "HISS": 0.06, "r²SCAN": 0.01}, "Marcus's_barrier_eV": {"HSE06": 0.01, "DD-r²SCAN": 0.12, "HISS": 0.07, "r²SCAN": 0.02}, "emitted_light_eV": {"HSE06": 0.26, "DD-r²SCAN": 0.73, "HISS": 0.55}, "absorbed_light_that_frees_the_carrier_eV": {"HSE06": 1.82, "DD-r²SCAN": 2.59, "HISS": 2.57, "r²SCAN": 1.11}, "direct_multiphonon_cross_section_at_300_K_cm²": {"HSE06": 6.5e-15, "DD-r²SCAN": 1e-15, "HISS": 2.9e-15, "r²SCAN": 1e-14}, "its_range_among_the_hybrids_in_decades": 0.8, "in_HSE06": {"coupling_eV_per_u½Å": 0.047, "coupling_taken_at": "v_N–v_Si(+1)", "Sommerfeld_factor_at_300_K": 1.0, "coefficient_at_300_K_cm³_per_s": 7.5e-08, "cross_section_cm²": {"150 K": 8.7e-15, "450 K": 5.7e-15}, "its_activation_energy_near_300_K_eV": -0.01}}, "agreement_between_methods": {"the_level_lies": {"in the gap's lower half": "HSE06, DD-r²SCAN, HISS and r²SCAN"}, "the_lower_barrier_on_the_curves_is": {"the hole's": "HSE06, DD-r²SCAN, HISS and r²SCAN"}, "the_electron's_capture_is": {"inverted": "HSE06, DD-r²SCAN, HISS and r²SCAN"}, "the_hole's_capture_is": {"inverted": "HSE06, DD-r²SCAN and HISS", "not inverted": "r²SCAN"}, "range_of_λ_among_the_hybrids_as_percent_of_its_mean": 25}, "atoms_in_HSE06": {"orbital_that_takes_the_carrier": "By Löwdin's projections at x = 0.5 and one k-point, which can make like atoms differ, it has 63% on N3 (mostly p), 13% on N1 (mostly p) and 8% on N7 (mostly p), and 2% on the half of the atoms that is furthest from the defect.", "bonds_and_near_distances_that_change_most_Å_from_+1_to_0": ["Si3–N3 1.690 → 1.619", "N3–Si4 1.695 → 1.631", "N3–N2 3.022 → 3.060", "Si4–N6 1.730 → 1.767", "N4–Si4 1.719 → 1.753", "N1–N2 3.027 → 3.061", "Si3–N5 1.728 → 1.761", "Si3–N8 1.745 → 1.777", "Si1–Si2 4.130 → 4.104"], "shortest_distances_between_a_vacancy's_neighbours_Å": ["N–N 3.02 → 3.06 (2.81 in the perfect crystal)", "N–N 3.03 → 3.06 (2.81 in the perfect crystal)", "N–N 3.09 → 3.07 (2.91 in the perfect crystal)", "Si–Si 4.13 → 4.10 (3.00 in the perfect crystal)"], "columns": "atom | place at x = 0, in Å from the defect's middle | move to x = 1, in Å | moments at x = 0 and 1, in μB | Bader charges likewise", "nearest_atoms": ["N1 | -0.68 1.52 1.48 | 0.02 0.00 0.05 | 0.11 0.05 | -2.23 -2.27", "N2 | -2.06 -0.72 -0.01 | 0.00 0.00 0.01 | 0.68 0.67 | -1.70 -1.71", "N3 | -0.90 1.57 -1.60 | 0.24 -0.04 0.07 | 0.70 0.05 | -1.70 -2.27", "Si1 | 0.42 -2.88 0.00 | 0.00 0.01 -0.01 | 0.00 0.00 | 3.09 3.09", "Si2 | 2.87 0.45 0.00 | -0.02 0.00 0.00 | 0.00 0.00 | 3.09 3.09", "Si3 | -0.71 0.50 -2.90 | 0.02 0.06 0.07 | 0.06 0.00 | 3.19 3.18", "Si4 | -0.91 3.25 -1.42 | 0.00 -0.12 -0.03 | 0.04 0.01 | 3.19 3.18", "N4 | -1.73 3.72 0.02 | 0.00 -0.04 -0.02 | 0.00 0.00 | -2.39 -2.39", "N5 | -2.09 -0.55 -2.93 | 0.01 0.01 0.01 | 0.01 0.00 | -2.39 -2.40", "N6 | 0.69 3.90 -1.43 | -0.02 0.01 -0.01 | 0.00 0.00 | -2.39 -2.39", "N7 | -1.74 3.67 -2.90 | 0.00 0.04 -0.01 | 0.08 0.00 | -2.34 -2.40", "N8 | -0.72 1.45 -4.37 | 0.00 0.00 0.00 | 0.01 0.00 | -2.39 -2.40"]}, "curves_in_HSE06": {"columns": "x | Q in u½Å | the cell's energy in eV above its own minimum, of v_N–v_Si(+1) | of v_N–v_Si(0). Brackets mark a point that the curve leaves out, as one charge's electrons are changing their state there or before it, and a dash one that wasn't obtained.", "points": ["-1.91 | -2.77 | 2.584 | –", "-1.39 | -2.02 | 1.393 | –", "-0.91 | -1.33 | 0.602 | –", "-0.46 | -0.67 | 0.151 | (1.120)", "0.00 | 0.00 | 0.000 | 0.637", "0.25 | 0.36 | 0.042 | 0.374", "0.50 | 0.73 | 0.161 | 0.169", "0.75 | 1.09 | 0.333 | 0.043", "1.00 | 1.45 | 0.519 | 0.000", "1.45 | 2.11 | (0.893) | 0.139", "1.94 | 2.82 | – | 0.595", "2.45 | 3.57 | – | 1.396", "2.99 | 4.35 | – | 2.602"]}, "host_crystal": {"primitive_cell_Å": ["0.0000 0.0000 -2.9061", "3.8027 -6.5865 0.0000", "-7.6055 0.0000 0.0000"], "supercell_matrix": [[0, 2, 1], [0, 1, -1], [-4, -1, 0]], "nearest_image_Å": 13.2, "means_over_directions_in_r²SCAN": {"optical_permittivity": 4.02, "static_permittivity": 7.75, "mean_longitudinal_optical_phonon_meV": 130}, "masses_of_one_band_and_valley_in_HSE06": {"electron": {"density_of_states": 0.71, "harmonic_mean": 0.47}, "hole": {"density_of_states": 1.0, "harmonic_mean": 0.96}}}, "notes_on_the_results": {"notes_with_values_in_HSE06_unless_they_name_another_method": ["In DD-r²SCAN and HISS the carrier changes its orbital on the defect between the minima. The curves keep to one orbital, so barriers beyond that change are less sure."]}, "run_times": ["HSE06 relaxation and search for lower electronic states in our DFT code, 3 runs (166 atoms): 18 to 23 s each on one H100.", "HSE06 in our DFT code: both charges' relaxations, the points of both curves, and the searches for lower electronic states (166 atoms): 168 s on one H100.", "HSE06 relaxation of the perfect supercell, and band edges in the primitive cell, in our DFT code (168 atoms): 27 s on one H200.", "HSE06 electron–phonon couplings with the band edges in our DFT code (166 atoms): 132 s on one H100.", "DD-r²SCAN in our DFT code: both charges' relaxations, the points of both curves, and the searches for lower electronic states (166 atoms): 280 s on one H100.", "DD-r²SCAN relaxation of the perfect supercell, and band edges in the primitive cell, in our DFT code (168 atoms): 17 s on one H200.", "HISS in our DFT code: both charges' relaxations, the points of both curves, and the searches for lower electronic states (166 atoms): 212 s on one H100.", "HISS relaxation of the perfect supercell, and band edges in the primitive cell, in our DFT code (168 atoms): 37 s on one H200.", "r²SCAN in our DFT code: both charges' relaxations, the points of both curves, and the searches for lower electronic states (166 atoms): 462 s on 32 vCPUs (AMD EPYC).", "r²SCAN relaxation of the perfect supercell, and band edges in the primitive cell, in our DFT code (168 atoms): 12 s on 32 vCPUs (AMD EPYC)."]}